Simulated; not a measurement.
{"material": "amorphous SiO₂/largely crystalline HfO₂ with an oxide layer of 75% B and 25% La", "family": "dipole layers between amorphous silica and largely crystalline hafnia", "design": {"dopant": "B", "codopant": "La", "share": 25}, "added_cations_1e14_per_cm2": {"B": 5.44, "La": 1.81}, "method": "Learned potentials made this structure. NEP89 quenched the two films, and PET-MAD relaxed them, and then, with every mass set to 25 u, melted the middle of the stack at 5000 K, held it at 3200 K for 4.5 ps, cooled it to 1400 K in 9 ps and then to 100 K, and relaxed it. r²SCAN at 500 eV (PAW, Γ point, dipole correction) then relaxed it for up to 12 steps, towards 0.12 eV/Å. Atoms tagged 0 stayed where the potentials put them, and those tagged 2 moved as one body. The undoped stacks' and crystalline oxides' values were calculated beforehand in the DFT code, with the same PAW files. A threshold shift is the vacuum step of a blank, which is the same stack with a layer of HfO₂, less this stack's.", "check_against_measurements": "This method missed its check: for six elements, differences between mean shifts were 0.32 V off, where 0.25 was allowed and predicting no change gives 0.44. That supports a large change's direction, and not its size. The other quantities are unchecked.", "limits": "There is no silicon channel, gate metal or fixed charge, and the layer was put at the interface by hand. The potentials have no explicit long-range electrostatics. PET-MAD's energies favour large dipoles more than r²SCAN's do, so it probably exaggerates differences between layers. The slab's free faces can set its gap. The melt's height is fixed by an assumed volume for each oxide, which the added thickness mostly repeats.", "note": "This is one small glass. Its step scatters from glass to glass by 0.6 to 1.2 V, depending on the layer, so only the mean of many is a prediction. A state's shares are as the DFT code divides it among the atoms, and another division would give other shares.", "zero_of_the_shifts": "The blank only adds HfO₂ to HfO₂, which should shift nothing, yet its vacuum step lies 0.26 ± 0.05 V from that of the stack with no layer, for an unknown cause. So the zero of these shifts is unsure by about that much, and those from the blank were mostly more negative than the measured ones.", "threshold_shift_of_all_cells_V": {"mean": -0.348, "standard_error": 0.078, "cells": 126, "mean_from_the_stack_with_no_layer": -0.085}, "r2SCAN": {"vacuum_step_hafnia_less_silica_eV": -0.95, "slab_gap_eV": 3.838, "highest_filled_state_shares": {"O": 0.95, "Si": 0.01, "Hf": 0.04, "B": 0.0, "La": 0.0}, "lowest_empty_state_shares": {"O": 0.04, "Si": 0.0, "Hf": 0.0, "B": 0.0, "La": 0.96}, "threshold_shift_V": -0.827, "largest_force_left_eV_per_angstrom": 0.054, "dopants": {"B": {"effective_coordination_number": 3.26, "oxygen_bond_angstrom": 1.403, "share_of_its_oxygens_on_Si": 0.41, "share_of_its_oxygens_on_Hf": 0.59}, "La": {"effective_coordination_number": 4.66, "oxygen_bond_angstrom": 2.4, "share_of_its_oxygens_on_Si": 0.55, "share_of_its_oxygens_on_Hf": 0.55}}, "Si_O_Si_bridges": 40, "oxygens_on_one_Si": 16, "O_O_bonds": 0}, "structure_from_the_learned_potentials": {"cell_angstrom": [10.5, 10.5, 29.0], "elements": "O O Si O Si Si Si O O O O Si O O O O O O O Si O Si O Si O Si Si O O Si O Si O O O O O Si O O Si O Si Si O O Si O O O O Si Si O O O Si O Si O O O O O O O O Si O Si Si O O O O O Hf O O Hf Hf Hf O O Hf O O O O O Hf O O Hf Hf Hf Hf O O O O O Hf O Hf O O O Hf O O O O O O O Hf Hf Hf Hf Hf O Hf Hf O O O O O O Hf O O Hf O O O Hf O O Hf O O O O O O B O B B La O O O La O O B O O B B O", "tags": "10101110010010010110101010010010010000111011101000000100111001110110001011212111111121122221121212111121122121122222111111212111111121111221111111111111111111111111", "positions_angstrom": [[3.372, 1.178, 9.797], [4.858, 1.587, 7.487], [4.973, 6.839, 9.37], [4.294, 5.002, 6.565], [1.065, 3.412, 11.914], [4.313, 1.5, 11.064], [3.017, 10.316, 15.985], [9.667, 4.363, 5.97], [8.791, 8.791, 8.113], [5.515, 0.371, 11.004], [9.619, 6.216, 7.633], [8.195, 3.984, 6.59], [4.319, 5.704, 10.338], [8.882, 0.385, 5.018], [7.023, 5.058, 6.234], [10.381, 4.522, 11.995], [2.601, 3.229, 5.754], [1.997, 7.993, 11.259], [0.209, 5.441, 14.429], [2.325, 1.642, 5.854], [3.601, 2.873, 14.732], [7.65, 1.052, 5.864], [6.678, 9.282, 12.474], [9.894, 7.629, 8.369], [7.675, 7.242, 15.181], [5.708, 5.776, 6.822], [1.197, 8.036, 6.094], [10.319, 7.227, 12.494], [0.794, 8.129, 7.691], [0.125, 5.529, 6.539], [5.678, 8.064, 10.21], [8.999, 10.402, 8.119], [2.305, 1.253, 7.458], [2.196, 4.559, 19.753], [0.942, 1.291, 5.112], [7.701, 0.554, 7.416], [5.988, 5.991, 8.41], [3.509, 1.893, 8.364], [8.634, 1.149, 11.882], [10.175, 6.011, 19.058], [3.978, 4.402, 11.232], [0.524, 9.231, 5.241], [7.111, 6.137, 14.186], [5.491, 9.173, 11.41], [1.55, 2.945, 13.41], [8.339, 3.732, 8.187], [2.725, 1.871, 13.832], [3.242, 3.494, 8.374], [4.696, 9.592, 6.93], [5.389, 7.23, 6.16], [7.774, 2.646, 5.811], [4.857, 0.524, 6.229], [4.173, 8.086, 6.838], [8.294, 5.718, 13.141], [3.883, 7.493, 8.332], [3.593, 0.827, 5.245], [9.94, 5.75, 13.07], [3.503, 8.896, 15.37], [0.388, 8.137, 11.292], [1.544, 5.079, 7.199], [6.196, 0.616, 5.331], [0.5, 2.027, 11.226], [2.394, 4.009, 11.18], [10.182, 7.539, 9.956], [0.556, 6.672, 5.473], [9.053, 0.681, 9.504], [4.496, 4.608, 12.784], [10.387, 0.167, 5.598], [2.803, 8.039, 5.977], [2.924, 4.26, 6.969], [10.202, 0.731, 11.91], [10.269, 0.291, 7.209], [5.095, 2.71, 20.807], [8.533, 1.037, 21.256], [6.201, 4.492, 22.158], [6.148, 1.204, 18.18], [1.926, 6.238, 23.135], [5.121, 6.242, 20.483], [3.375, 6.738, 12.7], [1.666, 6.465, 19.289], [5.789, 5.711, 18.52], [7.104, 0.649, 13.125], [4.008, 8.94, 11.985], [8.595, 7.832, 21.192], [9.611, 0.99, 22.913], [3.315, 1.068, 19.336], [2.011, 9.928, 17.198], [6.199, 0.992, 22.165], [8.397, 2.74, 23.259], [3.256, 7.99, 23.096], [7.089, 6.244, 21.54], [6.915, 9.274, 16.146], [3.139, 8.007, 19.311], [1.926, 9.736, 23.138], [4.139, 8.027, 21.237], [7.089, 2.741, 21.54], [1.66, 2.59, 19.388], [8.395, 6.234, 23.255], [2.404, 2.82, 17.568], [0.593, 0.707, 19.532], [0.075, 9.735, 11.435], [0.524, 8.362, 19.313], [9.613, 4.49, 22.9], [0.054, 0.812, 13.506], [4.491, 2.211, 17.882], [3.252, 0.988, 23.086], [0.174, 2.732, 22.196], [5.188, 6.986, 17.222], [7.089, 9.742, 21.543], [8.638, 4.588, 21.123], [2.673, 6.407, 21.255], [8.394, 9.736, 23.266], [0.174, 6.237, 22.199], [0.173, 9.736, 22.208], [6.198, 7.992, 22.167], [0.886, 4.485, 23.972], [3.999, 4.423, 21.077], [4.231, 0.95, 21.303], [7.035, 0.694, 16.501], [8.866, 4.45, 18.946], [3.57, 7.143, 16.202], [7.731, 2.792, 19.569], [9.611, 7.99, 22.908], [9.046, 7.917, 19.165], [3.254, 4.492, 23.084], [7.53, 6.254, 19.482], [5.986, 1.235, 14.698], [2.704, 9.74, 21.248], [9.784, 3.961, 16.949], [2.15, 6.252, 17.293], [5.512, 3.181, 14.241], [5.182, 9.725, 20.671], [0.886, 0.99, 23.982], [9.066, 1.144, 19.253], [8.406, 7.856, 17.321], [5.694, 6.557, 13.518], [10.22, 2.997, 19.262], [1.925, 2.737, 23.133], [0.885, 7.984, 23.98], [8.112, 9.715, 19.634], [2.002, 9.78, 19.168], [8.817, 0.766, 17.373], [2.31, 0.622, 14.733], [2.666, 2.641, 21.26], [4.199, 0.715, 16.574], [7.266, 4.721, 17.482], [8.493, 0.625, 14.619], [9.718, 1.214, 14.506], [10.085, 2.279, 15.325], [3.132, 7.87, 12.019], [9.242, 3.018, 16.167], [7.857, 2.487, 9.944], [7.867, 2.855, 16.059], [6.764, 4.717, 15.003], [3.549, 1.449, 12.483], [1.516, 4.249, 15.806], [5.602, 3.309, 16.402], [4.812, 3.045, 10.716], [4.348, 6.016, 13.479], [4.645, 4.17, 18.84], [3.77, 5.772, 14.817], [7.643, 8.139, 16.231], [6.903, 3.926, 16.37], [6.527, 2.528, 12.617]]}, "structure_after_r2SCAN": {"cell_angstrom": [10.5, 10.5, 29.0], "elements": "O O Si O Si Si Si O O O O Si O O O O O O O Si O Si O Si O Si Si O O Si O Si O O O O O Si O O Si O Si Si O O Si O O O O Si Si O O O Si O Si O O O O O O O O Si O Si Si O O O O O Hf O O Hf Hf Hf O O Hf O O O O O Hf O O Hf Hf Hf Hf O O O O O Hf O Hf O O O Hf O O O O O O O Hf Hf Hf Hf Hf O Hf Hf O O O O O O Hf O O Hf O O O Hf O O Hf O O O O O O B O B B La O O O La O O B O O B B O", "tags": "10101110010010010110101010010010010000111011101000000100111001110110001011212111111121122221121212111121122121122222111111212111111121111221111111111111111111111111", "positions_angstrom": [[3.403, 1.165, 9.79], [4.858, 1.587, 7.487], [4.964, 6.82, 9.369], [4.294, 5.002, 6.565], [1.14, 3.353, 11.923], [4.372, 1.463, 11.042], [3.179, 10.225, 15.952], [9.667, 4.363, 5.97], [8.791, 8.791, 8.113], [5.54, 0.309, 10.98], [9.619, 6.216, 7.633], [8.195, 3.984, 6.59], [4.336, 5.672, 10.335], [8.882, 0.385, 5.018], [7.023, 5.058, 6.234], [10.449, 4.456, 11.987], [2.601, 3.229, 5.754], [2.073, 7.878, 11.247], [0.297, 5.374, 14.416], [2.325, 1.642, 5.854], [3.714, 2.787, 14.704], [7.65, 1.052, 5.864], [6.717, 9.22, 12.46], [9.894, 7.629, 8.369], [7.837, 7.117, 15.205], [5.708, 5.776, 6.822], [1.197, 8.036, 6.094], [10.398, 7.176, 12.487], [0.794, 8.129, 7.691], [0.125, 5.529, 6.539], [5.678, 8.028, 10.217], [8.999, 10.402, 8.119], [2.305, 1.253, 7.458], [2.444, 4.456, 19.792], [0.942, 1.291, 5.112], [7.701, 0.554, 7.416], [5.988, 5.991, 8.41], [3.509, 1.893, 8.364], [8.751, 1.069, 11.9], [10.457, 5.89, 19.026], [4.041, 4.367, 11.242], [0.524, 9.231, 5.241], [7.227, 6.069, 14.182], [5.511, 9.136, 11.414], [1.637, 2.873, 13.41], [8.339, 3.732, 8.187], [2.809, 1.788, 13.824], [3.242, 3.494, 8.374], [4.696, 9.592, 6.93], [5.389, 7.23, 6.16], [7.774, 2.646, 5.811], [4.857, 0.524, 6.229], [4.173, 8.086, 6.838], [8.384, 5.674, 13.099], [3.883, 7.493, 8.332], [3.593, 0.827, 5.245], [10.03, 5.694, 13.063], [3.716, 8.819, 15.345], [0.469, 8.061, 11.265], [1.544, 5.079, 7.199], [6.196, 0.616, 5.331], [0.588, 1.976, 11.205], [2.46, 3.97, 11.199], [10.217, 7.489, 9.944], [0.556, 6.672, 5.473], [9.078, 0.665, 9.508], [4.606, 4.565, 12.779], [10.387, 0.167, 5.598], [2.803, 8.039, 5.977], [2.924, 4.26, 6.969], [10.318, 0.654, 11.871], [10.269, 0.291, 7.209], [5.43, 2.602, 20.784], [8.864, 0.934, 21.223], [6.534, 4.382, 22.126], [6.354, 1.107, 18.104], [2.259, 6.128, 23.102], [5.445, 6.137, 20.466], [3.465, 6.682, 12.735], [1.944, 6.356, 19.3], [6.055, 5.617, 18.496], [7.209, 0.565, 13.11], [4.04, 8.896, 12.016], [8.923, 7.715, 21.156], [9.944, 0.879, 22.88], [3.594, 0.968, 19.304], [2.218, 9.789, 17.186], [6.532, 0.881, 22.133], [8.73, 2.629, 23.227], [3.589, 7.88, 23.064], [7.422, 6.134, 21.507], [7.152, 9.174, 16.164], [3.442, 7.896, 19.26], [2.259, 9.625, 23.106], [4.469, 7.921, 21.21], [7.422, 2.63, 21.508], [1.928, 2.501, 19.396], [8.728, 6.123, 23.223], [2.623, 2.787, 17.574], [0.881, 0.593, 19.518], [0.183, 9.67, 11.362], [0.821, 8.246, 19.328], [9.946, 4.38, 22.868], [0.205, 0.69, 13.456], [4.703, 2.125, 17.837], [3.585, 0.877, 23.054], [0.507, 2.621, 22.164], [5.441, 6.859, 17.177], [7.422, 9.631, 21.511], [8.958, 4.472, 21.087], [3.008, 6.314, 21.232], [8.728, 9.625, 23.233], [0.507, 6.127, 22.167], [0.506, 9.625, 22.176], [6.532, 7.881, 22.134], [1.219, 4.374, 23.94], [4.326, 4.305, 21.054], [4.559, 0.844, 21.271], [7.291, 0.599, 16.471], [9.134, 4.335, 18.894], [3.783, 7.092, 16.241], [8.012, 2.678, 19.525], [9.944, 7.88, 22.876], [9.354, 7.786, 19.125], [3.587, 4.381, 23.052], [7.828, 6.146, 19.434], [6.147, 1.162, 14.702], [3.037, 9.628, 21.216], [9.987, 3.825, 16.912], [2.372, 6.142, 17.295], [5.629, 3.091, 14.23], [5.515, 9.616, 20.632], [1.219, 0.88, 23.949], [9.378, 1.04, 19.221], [8.732, 7.789, 17.271], [5.802, 6.506, 13.543], [10.5, 2.898, 19.229], [2.258, 2.626, 23.1], [1.218, 7.874, 23.948], [8.431, 9.604, 19.61], [2.295, 9.669, 19.161], [9.069, 0.73, 17.335], [2.426, 0.521, 14.718], [3.006, 2.526, 21.238], [4.314, 0.686, 16.519], [7.486, 4.613, 17.435], [8.647, 0.525, 14.572], [9.876, 1.108, 14.457], [10.256, 2.17, 15.265], [3.194, 7.8, 12.04], [9.424, 2.903, 16.115], [7.985, 2.525, 10.026], [8.047, 2.77, 15.989], [6.914, 4.625, 14.957], [3.612, 1.384, 12.46], [1.694, 4.222, 15.792], [5.777, 3.243, 16.367], [4.867, 3.012, 10.707], [4.454, 5.967, 13.502], [4.896, 4.086, 18.842], [3.895, 5.715, 14.844], [7.888, 8.039, 16.231], [7.092, 3.841, 16.315], [6.608, 2.424, 12.573]]}, "run_times": ["melt and quench of 2 cells with the learned potential PET-MAD, 64 runs (164 atoms): 2,804 to 8,060 s each on 4 vCPUs (AMD EPYC, Intel Xeon).", "r²SCAN relaxation, 128 runs (164 atoms): 140 to 1,223 s each on 16 vCPUs (AMD EPYC, Intel Xeon).", "HSE06 single point, 4 runs (164 atoms): 433 to 554 s each on 16 vCPUs (AMD EPYC)."]}